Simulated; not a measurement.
{"formula": "Pb2B2O5", "space_group": "P1", "property": "Seebeck coefficient against doping and temperature", "of": {"carriers": "holes"}, "method": {"name": "Boltzmann equation at a constant relaxation time, on r²SCAN's bands with spin–orbit coupling", "program": "The DFT code and BoltzTraP2 26.3.1", "known_error": "In our only tests with gaps over 1 eV in r²SCAN, on three oxides and TiCoSb, whose gaps reach 2.2 eV, it fell short of all 14 measured coefficients, typically by a third."}, "notes": ["BoltzTraP2 interpolated the bands from 246 k-points that symmetry leaves distinct, and misses further points near the edges by about 1 meV.", "Each mass is that of one parabolic band with as many holes and the same conductivity or Seebeck coefficient.", "The values without an axis are for grains of all orientations side by side. In so low a symmetry the axes are the conductivity's principal ones, which are found anew at each doping and temperature.", "While one sign of carrier conducts, the coefficient depends on how the relaxation time changes with energy, and not on its length. The second set of values has scattering in proportion to the density of states, which in doped crystals missed measurements by more, nearly always falling short, and sometimes had the wrong sign.", "The highest power factor is sought among the dopings of 10¹⁷ to 10²¹ per cm³ that give the coefficient the carriers' own sign, and leave the Fermi level within 0.5 eV of the gap.", "Doping only moves the Fermi level in the static crystal's bands, which is crude at 10²¹ per cm³. Phonon drag and polarons are left out, and whether the crystal can be so doped or so heated isn't calculated.", "The remaining notes are on the crystal's structure and ground state.", "The gap in r²SCAN is typically 20 to 30% too narrow, by our tests.", "With spin–orbit coupling a gap in r²SCAN is usually too narrow, so it needn't be nearer the real one than the gap without."], "caution": "Some of these results are doubtful; see the notes after them.", "structure": {"cell": {"a": 6.999, "b": 7.243, "c": 7.843, "alpha": 76.39, "beta": 76.63, "gamma": 73.66}, "sites": [["Pb", "1a", 0, 0, 0], ["Pb", "1a", 0.0168, 0.0841, 0.4871], ["Pb", "1a", 0.1926, 0.5564, 0.328], ["Pb", "1a", 0.566, 0.9541, 0.8559], ["Pb", "1a", 0.6642, 0.4707, 0.6621], ["Pb", "1a", 0.7514, 0.4872, 0.1711], ["B", "1a", 0.0431, 0.6396, 0.7983], ["B", "1a", 0.1895, 0.3099, 0.6991], ["B", "1a", 0.2023, 0.3453, 0.0069], ["B", "1a", 0.4906, 0.8596, 0.3942], ["B", "1a", 0.5234, 0.1634, 0.1583], ["B", "1a", 0.53, 0.1572, 0.4825], ["O", "1a", 0.0334, 0.2586, 0.0983], ["O", "1a", 0.0455, 0.1889, 0.7305], ["O", "1a", 0.0782, 0.5215, 0.6735], ["O", "1a", 0.117, 0.562, 0.9557], ["O", "1a", 0.305, 0.266, 0.8427], ["O", "1a", 0.3255, 0.2877, 0.5236], ["O", "1a", 0.3445, 0.3235, 0.1262], ["O", "1a", 0.4699, 0.9702, 0.2272], ["O", "1a", 0.4866, 0.6675, 0.4335], ["O", "1a", 0.5153, 0.9504, 0.5223], ["O", "1a", 0.614, 0.2102, 0.2933], ["O", "1a", 0.6627, 0.1712, 0.5965], ["O", "1a", 0.6709, 0.1463, 0.9938], ["O", "1a", 0.9023, 0.4318, 0.407], ["O", "1a", 0.9314, 0.8271, 0.7695]], "relaxed_in": "r²SCAN", "starting_structure": "a calculated one from the Materials Project"}, "values": {"net_doping_per_cm3": [1e+18, 1e+19, 1e+20, 1e+21], "seebeck_coefficient_microvolt_per_K": {"300 K": [680, 482, 286, 99], "600 K": [732, 534, 335, 132], "900 K": [763, 564, 366, 166]}, "seebeck_coefficient_with_scattering_by_density_of_states_microvolt_per_K": {"300 K": [603, 405, 212, 47], "600 K": [697, 498, 301, 113], "900 K": [746, 548, 350, 158]}, "seebeck_coefficient_by_axis_microvolt_per_K": {"best conducting": {"300 K": [669, 471, 275, 86], "600 K": [722, 524, 325, 122], "900 K": [753, 554, 356, 155]}, "second": {"300 K": [685, 487, 290, 100], "600 K": [732, 534, 335, 132], "900 K": [764, 566, 368, 168]}, "third": {"300 K": [720, 522, 327, 140], "600 K": [762, 564, 365, 160], "900 K": [787, 589, 390, 189]}}, "conductivity_over_relaxation_time_1e18_per_ohm_m_s": {"300 K": [0.0054, 0.053, 0.51, 3.7], "600 K": [0.0029, 0.029, 0.28, 2.3], "900 K": [0.002, 0.02, 0.19, 1.6]}, "conductivity_over_relaxation_time_by_axis_1e18_per_ohm_m_s": {"best conducting": {"300 K": [0.0086, 0.086, 0.82, 5.6], "600 K": [0.0043, 0.042, 0.41, 3.2], "900 K": [0.0028, 0.028, 0.27, 2.3]}, "second": {"300 K": [0.0057, 0.056, 0.55, 4.0], "600 K": [0.0031, 0.031, 0.3, 2.4], "900 K": [0.0021, 0.021, 0.21, 1.8]}, "third": {"300 K": [0.0018, 0.018, 0.18, 1.6], "600 K": [0.0013, 0.013, 0.13, 1.1], "900 K": [0.001, 0.01, 0.1, 0.9]}}, "fermi_level_below_the_valence_band_top_eV": {"300 K": [-0.14, -0.08, -0.02, 0.05], "600 K": [-0.36, -0.24, -0.12, 0.02], "900 K": [-0.58, -0.4, -0.22, -0.03]}, "conductivity_mass_in_electron_masses": {"300 K": [5.2, 5.3, 5.5, 7.5], "600 K": [9.8, 9.8, 10, 12], "900 K": [14, 14, 15, 17]}, "seebeck_mass_in_electron_masses": {"300 K": [4.3, 4.3, 4.2, 3.5], "600 K": [3.2, 3.2, 3.1, 2.6], "900 K": [2.7, 2.7, 2.7, 2.4]}, "highest_power_factor_over_relaxation_time_1e10_W_per_m_K2_s": {"300 K": 5.5, "600 K": 4.8, "900 K": 4.7}, "doping_at_that_power_factor_per_cm3": {"300 K": 3e+20, "600 K": 5e+20, "900 K": 7e+20}, "seebeck_coefficient_at_that_power_factor_microvolt_per_K": {"300 K": 185, "600 K": 201, "900 K": 200}, "gap_of_these_bands_eV": 2.95}, "ground_state": {"method": "r²SCAN", "program": "dft", "energy_above_hull_meV_per_atom": 0, "magnetic_order": "none"}, "notes_on_the_results": {"notes": ["The holes are so heavy that they may hop rather than move in bands, which the calculation assumes.", "The bands have a gap of 2.95 eV, against a gap of 3.10 eV without spin–orbit coupling.", "Within 0.3 eV of their top, the valence bands have maxima at the zone-boundary point k = (0.5, 0.5, 0.5) (one valley) and at the zone-boundary point k = (0, 0, 0.5) (one valley, 0.20 eV lower). Here k is in the reciprocal axes of the conventional cell. Valleys with a barrier of under 15 meV between them count as one."]}, "run_times": {"this_property": ["r²SCAN+SOC single point with band energies, 4 runs (27 atoms, 36 k-points): from 31 s (bands at 7 k-points) to 2.0 min (bands at 109 k-points) on 16 vCPUs (AMD EPYC), summing to 5.2 min.", "BoltzTraP2, band interpolation and Boltzmann transport (27 atoms, 24 bands, 246 irreducible k-points): 12 s on 4 vCPUs (AMD EPYC).", "BoltzTraP2, band interpolation and search for valleys (27 atoms, 24 bands, 246 irreducible k-points): 4 s on 4 vCPUs (AMD EPYC).", "Together these used 85 vCPU-minutes."]}}